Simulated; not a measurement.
{"formula": "FePd2Cu", "space_group": "I4/mmm", "property": "magnetic moments under pressure", "method": {"name": "r²SCAN, from cells of slightly less and more volume with the shape and atoms relaxed, at 0 K", "program": "dft", "known_error": "In our tests of r²SCAN on three strongly magnetic metals, the net moment's fall with pressure was within 12% of the measured one in two of them, but three times too small in YFe₂, and in 29 crystals whose d ln m/d ln V was 1 or more, another meta-GGA found no magnetic order in half, and typically differed by a factor of two in the rest."}, "notes": ["The remaining notes are on the crystal's structure and ground state.", "r²SCAN can give a metal moments that are too large, or that the real one lacks, and can choose the wrong order."], "structure": {"cell": {"a": 3.943, "c": 6.946}, "sites": [["Fe", "2a", 0, 0, 0], ["Pd", "4d", 0, 0.5, 0.25], ["Cu", "2b", 0, 0, 0.5]], "relaxed_in": "r²SCAN", "starting_structure": "a guess, made by putting other elements into another crystal's structure, and relaxing or resizing it with learned potentials"}, "values": {"log_moment_slope_with_log_volume": 0.2, "hydrostatic_bulk_modulus_GPa": 179}, "ground_state": {"method": "r²SCAN", "program": "dft", "energy_above_hull_meV_per_atom": 0, "magnetic_order": "ferromagnetic"}, "notes_on_the_results": {"notes": ["With 2% less and more volume (steps of 0.02 in ln V), and the shape and atoms relaxed, in the same magnetic order, the pressure changes by +3.77 and −3.41 GPa, which is a bulk modulus of 179 GPa. Each 1% of volume changes a by 0.34% and c by 0.31%.", "The integral of the spin density's size, which is 1.10 μB per atom, changes by −0.42% when squeezed and by +0.40% when stretched, so d ln m/d ln V is 0.20. The net moment changes by −0.014 and +0.014 μB per formula unit."]}, "run_times": {"this_property": ["r²SCAN relaxation in a fixed cell, 7 runs (4 atoms, 3,888 k-points, spin-polarised, 1 step): 8 to 14 s each on 16 vCPUs (AMD EPYC), summing to 83 s."]}}